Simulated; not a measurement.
{"formula": "Nb14WAu", "space_group": "Cmmm", "property": "Mössbauer parameters", "of": {"nucleus": "197Au"}, "method": {"name": "r²SCAN", "program": "dft", "known_error": "Those of linear gold(I) were 11 to 38% too small, and those of square-planar gold(III) up to 1.9 mm/s off, most of all where the measured one is near zero."}, "notes": ["Spin–orbit coupling is left out, which can move the gradients at and beside W and Au. In our tests it moved some heavy elements' by next to nothing, and Bi's in Bi₂Se₃ by over half.", "The line was fitted to shifts from −1.47 to +2.45 mm/s, so one outside that range may be further off."], "values": {"sites": {"Au": {"isomer_shift_mm_per_s": null, "quadrupole_splitting_mm_per_s": -0.91, "Vzz_1e21_V_per_m2": -8.37, "asymmetry": 0.39, "Vzz_axis": "along b"}}}, "structure": {"cell": {"a": 6.592, "b": 9.441, "c": 9.126}, "sites": [["Nb", "2a", 0, 0, 0], ["Nb", "2b", 0.5, 0, 0], ["Nb", "4e", 0.25, 0.25, 0], ["Nb", "4f", 0.25, 0.25, 0.5], ["Nb", "8n", 0, 0.2485, 0.2532], ["Nb", "8o", 0.2599, 0, 0.2501], ["W", "2c", 0.5, 0, 0.5], ["Au", "2d", 0, 0, 0.5]], "relaxed_in": "r²SCAN", "starting_structure": "a calculated one from the Alexandria database"}, "ground_state": {"method": "r²SCAN", "program": "dft", "energy_above_hull_meV_per_atom": 15, "magnetic_order": "none"}, "notes_on_the_results": {"notes": ["The parameters are for atoms at rest. Velocities are for the γ ray of 77.3 keV. The splitting has the sign of eQVzz, for the ground level's tabulated quadrupole moment Q of +547 mb (Stone, IAEA, INDC(NDS)-0833, 2021).", "At Au the isomer shift comes out as +4.65 mm/s.", "By Löwdin's projections in the DFT code, Au's d orbitals hold 9.41 electrons, and dxy + dx²−y² − (dxz + dyz)/2 − dz² is 0.00, with z along the axis of Vzz. These counts move charge from anions to cations, so they compare only between sites with like neighbours, and to about 0.03 electron. A positive imbalance makes Vzz more positive, but uneven p orbitals, which aren't counted, often outweigh it.", "The isomer shift is against a source in Pt, from the density at the nucleus by a straight line that is fitted to the measured shifts of 12 sites. It misses those by nearly a fifth of their range, so the shift isn't given as a value."]}, "run_times": {"this_property": ["r²SCAN single point with electric field gradients (16 atoms, 847 k-points): 3.9 min on 4 vCPUs (Intel Xeon).", "r²SCAN single point with electric field gradients on a coarser k-mesh as a check (16 atoms, 360 k-points): 70 s on 4 vCPUs (Intel Xeon).", "r²SCAN single point (16 atoms, 768 k-points): 32 s on 16 vCPUs (AMD EPYC).", "Together these used 29 vCPU-minutes."]}}